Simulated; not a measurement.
{"formula": "LaAlO3", "space_group": "I4/mcm", "property": "pair of antisites", "of": {"defect": "Al and La on each other's sites", "charge": 0}, "method": {"name": "r²SCAN supercell, relaxed in a fixed cell", "program": "dft", "known_error": "It wasn't checked against measurement; in our tests larger cells changed it by up to 0.52 eV, and may change it by more where the two atoms aren't neighbours or leave their sites."}, "notes": ["Only the neutral defect was calculated, though in a crystal with a gap a charged one may cost less.", "The remaining notes are on the crystal's structure and ground state.", "A measured crystal that otherwise matches it is reported with a distortion to a lower symmetry, which the calculated one lacks.", "The gap in r²SCAN is typically 20 to 30% too narrow, by our tests."], "structure": {"cell": {"a": 5.353, "c": 7.608}, "sites": [["La", "4b", 0, 0.5, 0.25], ["Al", "4c", 0, 0, 0], ["O", "4a", 0, 0, 0.25], ["O", "8h", 0.225, 0.725, 0]], "relaxed_in": "r²SCAN", "starting_structure": "a calculated one from the Materials Project"}, "values": {"energy_to_exchange_two_nearby_atoms_eV": null}, "ground_state": {"method": "r²SCAN", "program": "dft", "energy_above_hull_meV_per_atom": 0, "magnetic_order": "none"}, "notes_on_the_results": {"notes": ["Its energy isn't settled. One La lies 6.3 Å away, about as far as the supercell reaches, yet its bond to one O, which is 4.2 Å from the defect, goes from 2.72 to 3.00 Å. So the distortion may be that of the defect and its copies together, and a lone one's may differ. In a supercell of 80 atoms that repeats every 10.7 Å, the calculation gave 8.50 eV for the exchange of Al–La (3.28 Å). A lone swap's energy in this crystal may be very different, so nothing here counts as a value. A learned potential (PET-OMat) finds the crystal itself ready to distort, which may be its own error, so DFT started from the undistorted crystal. Other minima weren't looked for, and one may be lower."]}, "run_times": {"this_property": ["The learned potential PET-OMat, relaxations of a supercell with an antisite pair (80 atoms, 1 defect position): 46 s on 16 vCPUs (AMD EPYC).", "r²SCAN relaxation in a fixed cell, 2 runs (80 atoms, 2×2×2 k-mesh): 26 s (5 steps) and 62 s (14 steps) on 16 vCPUs (AMD EPYC).", "r²SCAN single point, 4 runs (80 atoms): from 28 s (16 k-points) to 34 s (2×2×2 k-mesh, spin-polarised) on 16 vCPUs (AMD EPYC), summing to 2.1 min.", "r²SCAN single point, 2 runs (10 atoms): 5 s (128 k-points) and 5 s (4×4×4 k-mesh) on 4 vCPUs (AMD EPYC).", "Together these used 71 vCPU-minutes.", "Its runs, timed or not, include those on the perfect crystal."]}}